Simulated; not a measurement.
{"formula": "SrAu2O2", "space_group": "I4_1/amd", "property": "band gap under pressure", "method": {"name": "r²SCAN, from cells of slightly less and more volume with the shape and atoms relaxed, at 0 K", "program": "dft", "known_error": "In our tests of r²SCAN on nine mostly stiff crystals without moments, the gap's dE/d ln V was on average 1.0 eV from the measured one and its dE/dP 7 meV per GPa, though a soft crystal's error per GPa can be many times that."}, "notes": ["The slopes leave out spin–orbit coupling, which can change them.", "The remaining notes are on the crystal's structure and ground state.", "In our tests on compounds of Rh, Ir, Pd, Pt or Au with oxygen or a halogen, the gap in r²SCAN was typically 30 to 50% narrower than HSE06's, which may itself be too wide.", "With spin–orbit coupling a gap in r²SCAN is usually too narrow, so it needn't be nearer the real one than the gap without."], "caution": "Some of these results are doubtful; see the notes after them.", "values": {"gap_slope_with_pressure_meV_per_GPa": -98.1, "gap_slope_with_log_volume_eV": 6.19, "least_direct_gap_slope_with_log_volume_eV": 6.19, "hydrostatic_bulk_modulus_GPa": 63.0}, "structure": {"origin_choice": 2, "cell": {"a": 5.83, "c": 10.311}, "sites": [["Sr", "4a", 0, 0.75, 0.125], ["Au", "8d", 0, 0, 0.5], ["O", "8e", 0, 0.25, 0.1114]], "relaxed_in": "r²SCAN", "starting_structure": "a guess, made by putting other elements into a known structure and scaling its cell"}, "ground_state": {"method": "r²SCAN", "program": "dft", "energy_above_hull_meV_per_atom": 158, "band_gap_eV": 1.82, "band_gap_with_spin_orbit_eV": 1.36, "magnetic_order": "none"}, "notes_on_the_results": {"notes": ["With 2% less and more volume (steps of 0.02 in ln V), and the shape and atoms relaxed, the pressure changes by +1.33 and −1.19 GPa, which is a bulk modulus of 63.0 GPa. Each 1% of volume changes a by 0.56% and c by −0.12%.", "The r²SCAN gap changes by −124 meV when squeezed and by +124 meV when stretched, so dE/d ln V is 6.19 eV and dE/dP is −98.1 meV per GPa.", "The gap stays direct, so the least direct gap has nearly the same slope.", "A small strain leads to a lower energy, so the structure may be unstable, and these results are for it with its symmetry kept."]}, "run_times": {"this_property": ["r²SCAN relaxation in a fixed cell, 5 runs (10 atoms, 245 k-points): from 5 s (1 step) to 11 s (3 steps) on 16 vCPUs (Intel Xeon), summing to 45 s.", "r²SCAN single point with band energies, 3 runs (10 atoms, 75 k-points, bands at 37 k-points): 19 s each on 4 vCPUs (Intel Xeon), summing to 57 s.", "Together these used 16 vCPU-minutes."]}}